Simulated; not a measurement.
{"formula": "Bi2CuTiO6", "space_group": "P2_1/c", "property": "magnetic ground state among collinear orders", "method": {"name": "r²SCAN", "program": "dft", "known_error": "On insulators without a U in our tests, it told rightly whether a magnet has a net moment or is an antiferromagnet in 124 of 135, missed measured ordered moments by 0.4 μB on average, and gave an order to 9 of 22 that really have none. Its competing phases and elements may have used any of our builds. Put on one zero, their energies agreed within 0.13 meV per atom in nine of ten, but about one magnetic run in fifty ended in another state."}, "notes": ["The moments are spins alone, and a site's is that within a sphere whose radius is about 0.4 of its atom's shortest bond.", "A label such as O1 counts that element's sites, in the structure's order.", "The values with spin–orbit coupling rest on a further run, with no atom moved and the spins started along c. All the others leave it out.", "r²SCAN binds monovalent Cu in oxides too weakly against divalent Cu and the metal, by about 0.1 eV for each Cu atom in our test against measurement. So it makes Cu₂O unstable against CuO and Cu, though the real one is stable."], "caution": "Some of these results are doubtful; see the notes after them.", "values": {"magnetic_order": "antiferromagnetic", "kind_of_order_is_decided_in_this_method": true, "net_moment_μB_per_formula_unit": 0.0, "site_moments_μB": {"Cu": [0.66, -0.66], "O1": [0.06, -0.06], "O2": [0.07, -0.07]}, "with_spin_orbit": {"sizes_of_spin_moments_μB": {"Cu": 0.66}}, "without_it_on_the_same_k_points": {"sizes_of_spin_moments_μB": {"Cu": 0.66}}, "list_of_orders": [{"order": "the ground state's order (spins opposed in all of the Cu–Cu pairs at 5.31 Å, none at 5.50 Å and all at 5.63 Å)", "energy_meV_per_magnetic_atom": -8.4}, {"order": "spins opposed in all of the Cu–Cu pairs at 5.31 Å, none at 5.50 Å and half at 5.63 Å", "energy_meV_per_magnetic_atom": -8.3}, {"order": "spins opposed in all of the Cu–Cu pairs at 5.31 Å, none at 5.50 Å and none at 5.63 Å", "energy_meV_per_magnetic_atom": -8.3}, {"order": "spins opposed in none of the Cu–Cu pairs at 5.31 Å, all at 5.50 Å and half at 5.63 Å", "energy_meV_per_magnetic_atom": -7.0}, {"order": "parallel spins", "energy_meV_per_magnetic_atom": 0}]}, "structure": {"cell": {"a": 5.309, "b": 5.496, "c": 9.838, "beta": 121.1}, "sites": [["Bi", "4e", 0.2192, 0.0474, 0.7391], ["Cu", "2a", 0, 0, 0], ["Ti", "2d", 0.5, 0, 0.5], ["O", "4e", 0.1579, 0.2044, 0.4568], ["O", "4e", 0.2345, 0.7116, 0.4371], ["O", "4e", 0.3893, 0.0433, 0.2794]], "relaxed_in": "r²SCAN", "starting_structure": "a calculated one from the Alexandria database"}, "ground_state": {"method": "r²SCAN", "program": "dft", "energy_above_hull_meV_per_atom": 88}, "notes_on_the_results": {"notes": ["By their coarse meshes of k-points, the list's energies can be several meV off.", "Spins are opposed in all of the Cu–Cu pairs at 5.31 Å and in none at 5.50 Å. The spins form alternating (1 0 −2) layers, 4.4 Å apart.", "This is the lowest state found from nine collinear starts. The list's distances and energies, per Cu, are from rougher runs with fewer k-points, on the structure relaxed from parallel spins. With the full k-points, and relaxed only where that promised a gain, this state lies 8.4 meV per Cu below parallel spins. Relaxing this order promised next to no gain, so its structure is the one to which the parallel start relaxed. The list leaves out further states, from +0.3 up.", "Without a U, the gap in r²SCAN of a compound with moments on an open d shell can be several times too narrow."]}}